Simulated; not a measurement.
{"formula": "Gd3NbO7", "space_group": "Cmcm", "property": "lattice thermal conductivity", "of": {"temperature_K": 300}, "method": {"name": "harmonic phonons by finite displacements in r²SCAN", "program": "Our DFT code for the forces and phonopy 4.13 for the interpolation, with our own scripts for the force constants and sums", "known_error": "In our tests of r²SCAN, 11 of 136 crystals with a measured structure had an imaginary mode, and in 7 crystals whose lowest mode was at 20i to 73i cm⁻¹, VASP's lay within 9 cm⁻¹ of it."}, "notes": ["Its magnetic state has less symmetry than its space group, as has any distortion that comes with it, which can split modes, and where it makes two kinds of one named point, the softer is listed.", "The remaining notes are on the crystal's structure and ground state.", "In a wide-gap oxide of Ti, V, Nb, Ta, Mo or W, the gap in r²SCAN is typically 0 to 15% below the measured edge of absorption, by our tests.", "r²SCAN can choose the wrong magnetic order, or give one to a crystal that really has none."], "caution": "Some of these results are doubtful; see the notes after them.", "values": {"conductivity_W_per_m_K": null}, "structure": {"cell": {"a": 7.479, "b": 10.617, "c": 7.563}, "sites": [["Gd", "4a", 0, 0, 0], ["Gd", "8g", 0.2325, 0.2678, 0.25], ["Nb", "4b", 0, 0.5, 0], ["O", "4c", 0, 0.1365, 0.25], ["O", "4c", 0, 0.4361, 0.25], ["O", "4c", 0, 0.871, 0.25], ["O", "16h", 0.1952, 0.3765, 0.5315]], "relaxed_in": "r²SCAN", "starting_structure": "a calculated one from the Materials Project"}, "ground_state": {"method": "r²SCAN", "program": "our DFT code", "energy_above_hull_meV_per_atom": 0, "magnetic_order": "antiferromagnetic", "kind_of_order_is_decided_in_this_method": false}, "notes_on_the_results": {"notes": ["No conductivity was calculated, since the Boltzmann equation needs every phonon to be real.", "There are imaginary modes at 4 of the 6 wavevectors that were calculated. The lowest calculated mode is 58i cm⁻¹ at Γ. It has 89% of its kinetic energy on Gd and 11% on O, and moves the atoms mostly along a. Gd moves furthest. So the crystal would distort at 0 K, unless zero-point motion prevents it. Heat can make such a structure stable, which harmonic phonons can't show.", "The remaining notes are on the crystal's structure and ground state.", "The magnetic order is undecided, since the lowest states are too close to rank with confidence.", "The gap depends on the order: in r²SCAN and on the same k-points, another state, with a net moment of 7.0 μB per formula unit, has a gap that is 0.19 eV narrower."]}, "run_times": {"this_property": ["Our DFT code, r²SCAN single point, 158 runs (spin-polarised): from 40 s (22 atoms, 64 k-points) to 10 min (44 atoms, 32 k-points) on 16 vCPUs, summing to 7.3 h.", "Our DFT code, PBEsol single point (22 atoms, 36 k-points, spin-polarised): 38 s on 4 vCPUs (AMD EPYC).", "Our DFT code, PBEsol single point (22 atoms, 128 k-points, spin-polarised): 87 s on 16 vCPUs (Intel Xeon).", "Our DFT code, PBEsol relaxation (22 atoms, 36 k-points, spin-polarised, 6 steps): 3.0 min on 16 vCPUs (Intel Xeon).", "Our DFT code, PBEsol single point with band energies, 2 runs (22 atoms, 128 k-points, spin-polarised): 2.0 min (bands at 10 k-points) and 2.6 min (bands at 74 k-points) on 16 vCPUs (Intel Xeon).", "Our DFT code, PBEsol DFPT permittivity and Born charges with their ground state (22 atoms, 60 k-points, 160-point k-mesh for the field's response in a reduced basis, spin-polarised): 7.8 min on 16 vCPUs (AMD EPYC).", "phonopy, phonon spectrum and thermal properties from given force constants (22 atoms): 5 s on 4 vCPUs (AMD EPYC).", "phonopy, phonon density of states from given force constants (22 atoms): 3 s on 4 vCPUs (AMD EPYC).", "Together these used 121 vCPU-hours."]}}